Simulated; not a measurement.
{"formula": "C20H12Cl4N2", "space_group": "P2_1/c", "property": "spin–orbit splittings at the band edges", "method": {"name": "r²SCAN with spin–orbit coupling", "program": "dft", "known_error": "In our tests on 11 semiconductors with no atom heavier than tellurium, r²SCAN's split-off energies were typically 5% under the measured ones (in Carrier and Wei, arXiv:cond-mat/0403409), while its gaps are usually too narrow, and its spin splittings have had only one test against measurement (Sakano et al., arXiv:1205.3005)."}, "notes": ["The bands, and so the gap, were made self-consistent with spin–orbit coupling, with no atom moved.", "The crystal has an inversion, which with time reversal keeps every level twofold, so no band's spins are split.", "Coordinates of k are in the reciprocal axes of the conventional cell.", "The remaining notes are on the crystal's structure and ground state.", "In a crystal of molecules, the gap in r²SCAN+rVV10 was typically 35 to 45% narrower than by G₀W₀ in our tests."], "caution": "The crystal's structure or ground state is in some doubt; see the notes after the results.", "values": {"r²SCAN_gap_without_the_coupling_eV": 2.16, "r²SCAN_gap_with_the_coupling_eV": 2.16, "valence_top_at": "near k = (0, 0, 0.42)", "conduction_bottom_at": "zone-boundary point k = (0.5, 0, 0)", "valence_spin_splitting_meV": 0, "valence_spin_splitting_coefficient_α_eV_Å": 0, "conduction_spin_splitting_meV": 0, "conduction_spin_splitting_coefficient_α_eV_Å": 0}, "structure": {"cell": {"a": 3.829, "b": 14.596, "c": 16.278, "beta": 101.8}, "sites": [["C", "4e", 0.0046, 0.1866, 0.4619], ["C", "4e", 0.0662, 0.7045, 0.1875], ["C", "4e", 0.0507, 0.2381, 0.3933], ["C", "4e", 0.1636, 0.602, 0.0498], ["C", "4e", 0.2373, 0.619, 0.2025], ["C", "4e", 0.2809, 0.5701, 0.1308], ["C", "4e", 0.3373, 0.9151, 0.9979], ["C", "4e", 0.3775, 0.5439, 0.4227], ["C", "4e", 0.3809, 0.5796, 0.285], ["C", "4e", 0.4603, 0.5425, 0.5743], ["H", "4e", 0.1018, 0.2123, 0.525], ["H", "4e", 0.2105, 0.6514, 0.4947], ["H", "4e", 0.204, 0.5614, -0.0031], ["H", "4e", 0.1788, 0.1955, 0.9019], ["H", "4e", 0.3777, 0.0387, 0.2114], ["H", "4e", 0.4353, 0.5767, 0.6321], ["N", "4e", 0.2368, 0.5906, 0.3484], ["Cl", "4e", -0.0018, 0.7252, 0.7685], ["Cl", "4e", 0.4733, 0.0384, 0.6432]], "relaxed_in": "r²SCAN+rVV10", "starting_structure": "a measured one from the Crystallography Open Database"}, "ground_state": {"method": "r²SCAN+rVV10", "program": "dft", "energy_above_hull_meV_per_atom": 324, "magnetic_order": "none"}, "notes_on_the_results": {"notes": ["Without the coupling, neither edge is a threefold level that lies clear of the other bands, so no split-off energy is given.", "The remaining notes are on the crystal's structure and ground state.", "Its volume ends 8% smaller and its cell's a ends 9% shorter than in the measured structure from which it began. The calculation leaves out thermal and zero-point expansion."]}, "run_times": {"this_property": ["r²SCAN single point, 2 runs (76 atoms): 6 s (12 k-points) and 18 s (48 k-points) on 16 vCPUs (AMD EPYC).", "r²SCAN single point with band energies, 2 runs (76 atoms, 12 k-points): 11 s (bands at 10 k-points) and 18 s (bands at 28 k-points) on 16 vCPUs (AMD EPYC).", "r²SCAN+SOC single point with band energies (76 atoms, 12 k-points, with a search for the band edges over many further k-points): 34 s on 16 vCPUs (AMD EPYC).", "Together these used 23 vCPU-minutes."]}}